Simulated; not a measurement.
{"formula": "Y8CSe3S3", "space_group": "R-3m", "property": "optical response and colour of a metal", "method": {"name": "r²SCAN", "program": "dft", "known_error": "In our tests on 21 metals, its reflectance near 633 nm missed the measured one by 4 percentage points in the median, but by 19 to 28 in copper, TiN and AuAl₂, and in an earlier test by 38 in VN."}, "notes": ["The spectrum is that of independent particles, without local fields or spin–orbit coupling. The free electrons' damping isn't calculated, but taken as 0.1 eV. The transitions between bands are smeared by 0.1 eV, and their lifetimes, which would smooth peaks and dips, are left out.", "A reflectance is a flat surface's at normal incidence, and the colour is that of its mirror reflection in daylight. They and ε are means over polarisations. The film is free-standing and has that mean ε, and the sunlight is AM1.5G. The sphere is far smaller than the wavelength, and a value for a range is a mean over photon energy.", "The lowest plasmon is taken as the first energy at which ε₁ rises through zero with an ε₂ under 2, or under 5 if that zero is sharp. The strongest peak of energy loss can lie far higher. Over 8 eV ε₁ often grazes zero, so the plasmon can be many eV wide, and another zero could have counted. Its energy hasn't been tested against measurement."], "values": {"unscreened_plasma_energy_of_free_electrons_eV": 2.6, "least_unscreened_plasma_energy_over_polarisations_eV": 2.06, "polarisation_of_plasmon_and_onset": "across c", "lowest_plasmon_eV": 13.15, "interband_onset_eV": null, "reflectance_percent": {"450 nm": 28, "550 nm": 34, "633 nm": 55, "650 nm": 57}, "permittivity_at_633_nm": {"ε1": -4.4, "ε2": 6.9}, "interband_ε2": {"0.5 eV": 42, "0.75 eV": 30, "1 eV": 24, "1.25 eV": 19, "1.5 eV": 15, "2 eV": 6.2, "3 eV": 4.5, "5 eV": 5.9}, "plasmonic_quality_−ε1/ε2_at_633_nm": 0.64, "colour_CIELAB": {"L*": 68, "a*": 15, "b*": 14, "C*": 21}, "sunlight_absorbed_by_an_opaque_piece_percent": 49, "daylight_through_a_10_nm_film_percent": 60, "width_of_hyperbolic_range_eV": 0.0, "absorption_of_a_small_sphere_in_water_um2_per_um3": {"400 to 700 nm": 34, "700 to 1350 nm": 8.1}, "mean_interband_ε2_from_800_to_2500_nm": 25}, "structure": {"cell": {"a": 7.841, "c": 19.666}, "sites": [["Y", "6c", 0, 0, 0.2577], ["Y", "18h", 0.1538, 0.8462, 0.0719], ["C", "3a", 0, 0, 0], ["Se", "9d", 0.5, 0, 0.5], ["S", "9e", 0.5, 0, 0]], "relaxed_in": "r²SCAN", "starting_structure": "a calculated one from the Alexandria database"}, "ground_state": {"method": "r²SCAN", "program": "dft", "energy_above_hull_meV_per_atom": 28, "magnetic_order": "none"}, "notes_on_the_results": {"notes": ["The free electrons' plasma energy is 2.60 eV (2.8 across c and 2.1 along c). The plasmon is given for light polarised across c, where the crystal conducts best. That polarisation's ε₁ first rises through zero at 2.31 eV, but with an ε₂ of 4.1 that is too damped to count as a plasmon. With such a loss a zero counts only if its width is under a fifth of its energy, and this one's width is 1.08 eV. The lowest zero that is sharp, or has little loss, is the plasmon at 13.15 eV.", "Up to 8 eV, the mean ε₂ of the transitions between bands has local peaks of 7.2 at 5.2 eV and 7.0 at 7.0 eV. For light polarised across c, the ε₂ of the transitions between bands is already over 1 at 0.3 eV, the lowest energy that is looked at, so no onset is given. A clear window, in which it stays under 1 just above the plasmon, is looked for only where the plasmon lies under 5 eV.", "Between 0.5 and 5 eV, a small sphere of it in water absorbs with its most prominent peak at 2.10 eV, where its cross-section for each volume is 43 μm² per μm³ and ε is −2.3 + 4.1i for the polarisation that absorbs most. The sphere's plasmon needs ε₁ near −3.5 and a small ε₂.", "From 0.76 eV to 1.56 eV, ε₁ is negative for one polarisation and positive for another, and that is the widest of several such stretches. But to count as hyperbolic it has to be larger in size than ε₂ in both, and no such range is 0.05 eV wide. Within that stretch it comes nearest at 1.02 eV, where ε is −12 + 28i across c and 8.0 + 19i along c."]}, "run_times": {"this_property": ["r²SCAN single point with independent-particle optics (15 atoms, 6×6×6 k-mesh, 218 bands, k·p interpolation between the k-points): 2.7 min on 4 vCPUs (AMD EPYC)."]}}